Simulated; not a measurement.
{"formula": "Y4N3", "space_group": "I4/mmm", "property": "Bader charges", "method": {"name": "r²SCAN, with Bader's analysis of the density", "program": "our DFT code", "known_error": "In our tests on over 100 crystals, our DFT code's and VASP's mean charges of an element differed by 0.01 e in the median, and by about 0.3 e at most, in perchlorates, where our DFT code's match a calculation with all the electrons."}, "notes": ["Sites are numbered by element in the order of the structure's list, and are given only where an element's atoms differ by 0.05 e or more.", "A Bader charge is not an oxidation state: in a salt it's usually smaller, and in an alloy it also counts how the atoms share the space.", "Our own script averages the atoms' charges, and gives any maximum of the density on a bond between two like atoms of a non-metal or metalloid to those atoms.", "Electrons between the atoms, as in an electride, count as an atom's unless the density has a maximum there."], "structure": {"cell": {"a": 4.917, "c": 9.83}, "sites": [["Y", "4c", 0, 0.5, 0], ["Y", "4e", 0, 0, 0.2391], ["N", "2a", 0, 0, 0], ["N", "4d", 0, 0.5, 0.25]], "relaxed_in": "r²SCAN", "starting_structure": "a calculated one from the Alexandria database"}, "values": {"mean_charges_e": {"Y": 1.66, "N": -2.03}, "charges_of_unlike_sites_e": {"Y1": 1.51, "Y2": 1.81}, "mean_basin_volumes_Å3": {"Y": 15.8, "N": 16.7}, "electrons_outside_the_atoms_per_formula_unit": 0.56}, "ground_state": {"method": "r²SCAN", "program": "our DFT code", "energy_above_hull_meV_per_atom": 69, "magnetic_order": "none"}, "notes_on_the_results": {"notes": ["The density has maxima away from the nuclei, whose 0.56 electrons per formula unit belong to no atom.", "The basins leave out 4% of the cell, where the density is under 0.001 electrons per bohr³ or belongs to no atom."]}, "run_times": {"this_property": ["Our DFT code, r²SCAN single point with Bader charges (7 atoms, 800 k-points): 16 s on 4 vCPUs (AMD EPYC)."]}}